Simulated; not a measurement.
{"formula": "BaWTeO5F2", "space_group": "P2_1/c", "property": "Seebeck coefficient against doping and temperature", "of": {"carriers": "holes"}, "method": {"name": "Boltzmann equation at a constant relaxation time, on HSE06's bands with spin–orbit coupling, as our own script fitted them to its levels and r²SCAN's", "program": "The DFT code and BoltzTraP2 26.3.1", "known_error": "In our only tests with gaps over 1 eV in r²SCAN, on three oxides and TiCoSb, whose gaps reach 2.2 eV, it fell short of all 14 measured coefficients, typically by a third. Our checks add no k-points between the lines that a note describes, so a value can occasionally be off by several times what they show, above all where many bands cross near an edge, as in a supercell."}, "notes": ["Each mass is that of one parabolic band with as many holes and the same conductivity or Seebeck coefficient.", "The values without an axis are for grains of all orientations side by side. In so low a symmetry the axes are the conductivity's principal ones, which are found anew at each doping and temperature.", "While one sign of carrier conducts, the coefficient depends on how the relaxation time changes with energy, and not on its length. The second set of values has scattering in proportion to the density of states, which in doped crystals missed measurements by more, nearly always falling short, and sometimes had the wrong sign.", "The highest power factor is sought among the dopings of 10¹⁷ to 10²¹ per cm³ that give the coefficient the carriers' own sign, and leave the Fermi level within 0.5 eV of the gap.", "Doping only moves the Fermi level in the static crystal's bands, which is crude at 10²¹ per cm³. Phonon drag and polarons are left out, and whether the crystal can be so doped or so heated isn't calculated.", "The remaining notes are on the crystal's structure and ground state.", "In a wide-gap oxide of Ti, V, Nb, Ta, Mo or W, the gap in r²SCAN is typically 0 to 15% below the measured edge of absorption, by our tests."], "structure": {"cell": {"a": 5.488, "b": 9.968, "c": 12.33, "beta": 115.14}, "sites": [["Ba", "4e", 0.0793, 0.044, 0.3378], ["W", "4e", 0.3875, 0.2349, 0.641], ["Te", "4e", 0.4287, 0.6114, 0.5714], ["O", "4e", 0.2657, 0.736, 0.7684], ["O", "4e", 0.2885, 0.0984, 0.15], ["O", "4e", 0.2925, 0.1617, 0.7588], ["O", "4e", 0.2897, 0.5147, 0.408], ["O", "4e", 0.4083, 0.2495, 0.9852], ["F", "4e", 0.0002, 0.6715, 0.9718], ["F", "4e", 0.4163, 0.0309, 0.5999]], "relaxed_in": "r²SCAN", "starting_structure": "a measured one from the Crystallography Open Database"}, "values": {"net_doping_per_cm3": [1e+18, 1e+19, 1e+20, 1e+21], "seebeck_coefficient_microvolt_per_K": {"300 K": [607, 409, 218, 58], "600 K": [683, 485, 288, 99], "900 K": [720, 522, 324, 128]}, "seebeck_coefficient_with_scattering_by_density_of_states_microvolt_per_K": {"300 K": [554, 357, 168, 13], "600 K": [634, 435, 239, 52], "900 K": [678, 480, 282, 88]}, "seebeck_coefficient_by_axis_microvolt_per_K": {"best conducting": {"300 K": [605, 407, 216, 58], "600 K": [680, 481, 284, 93], "900 K": [715, 516, 318, 120]}, "second": {"300 K": [608, 411, 220, 56], "600 K": [689, 491, 294, 110], "900 K": [730, 532, 334, 141]}, "third": {"300 K": [614, 416, 224, 61], "600 K": [687, 489, 291, 99], "900 K": [723, 524, 326, 129]}}, "conductivity_over_relaxation_time_1e18_per_ohm_m_s": {"300 K": [0.013, 0.13, 1.2, 9.3], "600 K": [0.0094, 0.094, 0.91, 6.8], "900 K": [0.0066, 0.066, 0.65, 5.1]}, "conductivity_over_relaxation_time_by_axis_1e18_per_ohm_m_s": {"best conducting": {"300 K": [0.023, 0.23, 2.2, 16], "600 K": [0.016, 0.16, 1.6, 12], "900 K": [0.011, 0.11, 1.1, 8.5]}, "second": {"300 K": [0.011, 0.11, 1.1, 8.3], "600 K": [0.0085, 0.085, 0.83, 6.4], "900 K": [0.0062, 0.062, 0.61, 4.9]}, "third": {"300 K": [0.0042, 0.042, 0.41, 3.3], "600 K": [0.0032, 0.032, 0.31, 2.4], "900 K": [0.0023, 0.023, 0.22, 1.8]}}, "fermi_level_below_the_valence_band_top_eV": {"300 K": [-0.12, -0.06, 0.01, 0.12], "600 K": [-0.3, -0.18, -0.06, 0.09], "900 K": [-0.51, -0.33, -0.15, 0.06]}, "conductivity_mass_in_electron_masses": {"300 K": [2.2, 2.2, 2.3, 3.0], "600 K": [3.0, 3.0, 3.1, 4.1], "900 K": [4.2, 4.3, 4.4, 5.6]}, "seebeck_mass_in_electron_masses": {"300 K": [2.4, 2.4, 2.4, 2.0], "600 K": [2.2, 2.2, 2.1, 1.8], "900 K": [1.9, 1.9, 1.9, 1.6]}, "highest_power_factor_over_relaxation_time_1e10_W_per_m_K2_s": {"300 K": 6.6, "600 K": 9.9, "900 K": 10}, "doping_at_that_power_factor_per_cm3": {"300 K": 2e+20, "600 K": 3e+20, "900 K": 5e+20}, "seebeck_coefficient_at_that_power_factor_microvolt_per_K": {"300 K": 154, "600 K": 185, "900 K": 193}, "gap_of_these_bands_eV": 4.51}, "ground_state": {"method": "r²SCAN", "program": "dft", "energy_above_hull_meV_per_atom": 0, "magnetic_order": "none"}, "notes_on_the_results": {"notes": ["The bands are r²SCAN's, corrected by a fit to HSE06's own levels at 34 k-points. Near the edges the fit misses a point that is left out of it by about 1 meV, on average.", "The bands have a gap of 4.51 eV, against a gap of 3.63 eV in r²SCAN with spin–orbit coupling.", "Within 0.3 eV of their top, the valence bands have maxima at the zone-boundary point k = (0.5, 0, 0) (one valley) and at Γ (one valley, 0.28 eV lower). Here k is in the reciprocal axes of the conventional cell. Valleys with a barrier of under 15 meV between them count as one. Where two bands cross, the interpolation can make the crossing look like a valley.", "The sums count the calculated bands' states within 1.2 eV of the band edges, with BoltzTraP2's limit on the Fermi function's argument (fd._FD_XMAX) set to 60. For the second set, our script finds the mean squared velocity at each energy in bins of 0.005 meV, on up to eight randomly shifted k-meshes.", "BoltzTraP2 interpolated the bands from 313 k-points that symmetry leaves distinct, and misses further points near the edges by about 1 meV. The crystal's lattice planes lie up to 11.2 Å apart, so each k-point near a band edge was put on a line of 12 across the zone, at right angles to those planes. As a check, the sums were repeated with lines of half as many, and with a Fourier series that is smoother from one line to the next, each time with other random shifts. That changes the given tables of Seebeck coefficients and conductivities by 4% or less, with a coefficient's size taken as at least 86 μV/K and at most 500."]}, "run_times": {"this_property": ["r²SCAN+SOC single point with band energies, 6 runs (40 atoms, 16 k-points): from 27 s (bands at 14 k-points) to 2.7 min (bands at 37 k-points) on 16 vCPUs, summing to 6.4 min.", "Gaussian-process model of a hybrid's correction to the bands, 3 runs: 2 s each on 4 vCPUs (Intel Xeon), summing to 6 s.", "HSE06+SOC single point with band energies, 5 runs (40 atoms, 6 k-points, bands at 6 k-points, light settings): 3.0 to 5.1 min each on 32 vCPUs (Intel Xeon), summing to 21 min.", "r²SCAN+SOC single point with band energies, 5 runs (40 atoms, 16 k-points): from 1.8 min to 4.8 min (both of those: bands at 39 k-points) on 16 vCPUs (Intel Xeon), summing to 15 min.", "BoltzTraP2, band interpolation and Boltzmann transport, 3 runs (40 atoms, 22 bands): from 17 s to 17 s (both of those: 313 irreducible k-points) on 4 vCPUs (Intel Xeon), summing to 51 s.", "BoltzTraP2, band interpolation and search for valleys (40 atoms, 22 bands, 125 irreducible k-points): 1 s on 4 vCPUs (Intel Xeon).", "Together these used 17 vCPU-hours."]}}